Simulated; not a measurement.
{"series": "Core levels of the products of the adsorption of SiMe3Cl on wurtzite ZnO(10-10)", "what_changes": "how the surface is ended", "about": "These values are gathered from the members' own records, and the series may have further members that aren't given here. A pair of members is compared in the methods that have both. The methods disagree on it if two put it in opposite orders, each by more than any stated margin, and it's otherwise too close to tell if one is within that margin. Signs are counted likewise. A percentage is null where the mean size is within the margin. Agreement between methods doesn't show that they're right.", "quantities": [{"quantity": "Si 2p3/2 binding energy from the clean face's vacuum level, in eV", "methods_and_checks": ["Plane-wave PAW DFT in VASP 6.6.1, as the difference of total energies with and without a core hole, corrected on a surface for the hole's periodic images. Each functional takes the same structure, which r²SCAN+rVV10 in our DFT code relaxed, mostly from a learned potential's proposal. Each element's binding energies are tied to one measured line, so the functionals' agreement on their size shows little, and it's their changes between members that test them. The runs have a frozen core, and on our test molecules r²SCAN's 2p shifts of Al, Si, P and S were on average 6 to 7% larger than all-electron PySCF's, by up to 0.6 eV, and some metals' were off by as large a share or more. A small shift whose initial- and final-state parts nearly cancel can be off by a larger one. A member with unlike atoms of an element gives the sort that its note names. Unless the quantity names an element, that atom can be of another element from one member to the next, as the one that binds comes first. Outside metals each face has its own zero, its vacuum level, so a change of binding energy between faces includes that of their potentials, and spectra wouldn't show it as it stands. Members can differ in their site and coverage, and their own records have the known errors."], "members": [{"member": "bare wurtzite ZnO(10-10)", "note": "2p3/2 of Si in C3H9Si, bonded to 3 C, and to O of the surface; its sort is unchecked against measurements", "r²SCAN": 106.12, "HSE06": 106.17, "PBEsol": 106.03}, {"member": "fluorinated wurtzite ZnO(10-10), with 11.9 F per nm²", "note": "2p3/2 of Si in C3H9Si, bonded to 3 C, and to F of the surface; its sort is unchecked against measurements", "r²SCAN": 107.22, "HSE06": 107.34, "PBEsol": 107.06}, {"member": "hydroxylated wurtzite ZnO(10-10), with 3.0 terminal OH, 3.0 bridging OH and 3.0 H₂O per nm²", "note": "2p3/2 of Si in C3H9Si, bonded to 3 C, and to O of the surface; its sort is unchecked against measurements", "r²SCAN": 105.7, "HSE06": 105.79, "PBEsol": 105.6}], "agreement": {"margin": 0.1, "all methods": {"on_each_member's_sign": {"agree": 3, "disagree": 0}, "on_each_pair's_order": {"agree": 3, "disagree": 0}}, "HSE06 against r²SCAN": {"on_each_member's_sign": {"agree": 3, "disagree": 0}, "on_each_pair's_order": {"agree": 3, "disagree": 0}, "mean_difference": 0.0867, "mean_absolute_difference_as_percent_of_the_mean_size": 0.1, "mean_absolute_difference_in_changes_between_members_as_percent_of_their_mean_size": 4.6}, "PBEsol against r²SCAN": {"on_each_member's_sign": {"agree": 3, "disagree": 0}, "on_each_pair's_order": {"agree": 3, "disagree": 0}, "mean_difference": -0.117, "mean_absolute_difference_as_percent_of_the_mean_size": 0.1, "mean_absolute_difference_in_changes_between_members_as_percent_of_their_mean_size": 4.6}}}, {"quantity": "shift from free SiMe3Cl's Si bonded to 3 C and Cl, in eV", "methods_and_checks": ["Plane-wave PAW DFT in VASP 6.6.1, as the difference of total energies with and without a core hole, corrected on a surface for the hole's periodic images. Each functional takes the same structure, which r²SCAN+rVV10 in our DFT code relaxed, mostly from a learned potential's proposal. Each element's binding energies are tied to one measured line, so the functionals' agreement on their size shows little, and it's their changes between members that test them. The runs have a frozen core, and on our test molecules r²SCAN's 2p shifts of Al, Si, P and S were on average 6 to 7% larger than all-electron PySCF's, by up to 0.6 eV, and some metals' were off by as large a share or more. A small shift whose initial- and final-state parts nearly cancel can be off by a larger one. A member with unlike atoms of an element gives the sort that its note names. Unless the quantity names an element, that atom can be of another element from one member to the next, as the one that binds comes first. Outside metals each face has its own zero, its vacuum level, so a change of binding energy between faces includes that of their potentials, and spectra wouldn't show it as it stands. Members can differ in their site and coverage, and their own records have the known errors."], "members": [{"member": "bare wurtzite ZnO(10-10)", "note": "2p3/2 of Si in C3H9Si, bonded to 3 C, and to O of the surface; counted from free SiMe3Cl's Si bonded to 3 C and Cl; its sort is unchecked against measurements", "r²SCAN": -0.79, "HSE06": -0.78, "PBEsol": -0.87}, {"member": "fluorinated wurtzite ZnO(10-10), with 11.9 F per nm²", "note": "2p3/2 of Si in C3H9Si, bonded to 3 C, and to F of the surface; counted from free SiMe3Cl's Si bonded to 3 C and Cl; its sort is unchecked against measurements", "r²SCAN": 0.31, "HSE06": 0.39, "PBEsol": 0.17}, {"member": "hydroxylated wurtzite ZnO(10-10), with 3.0 terminal OH, 3.0 bridging OH and 3.0 H₂O per nm²", "note": "2p3/2 of Si in C3H9Si, bonded to 3 C, and to O of the surface; counted from free SiMe3Cl's Si bonded to 3 C and Cl; its sort is unchecked against measurements", "r²SCAN": -1.21, "HSE06": -1.16, "PBEsol": -1.3}], "agreement": {"margin": 0.1, "all methods": {"on_each_member's_sign": {"agree": 3, "disagree": 0}, "on_each_pair's_order": {"agree": 3, "disagree": 0}}, "HSE06 against r²SCAN": {"on_each_member's_sign": {"agree": 3, "disagree": 0}, "on_each_pair's_order": {"agree": 3, "disagree": 0}, "mean_difference": 0.0467, "mean_absolute_difference_as_percent_of_the_mean_size": 6.1, "mean_absolute_difference_in_changes_between_members_as_percent_of_their_mean_size": 4.6}, "PBEsol against r²SCAN": {"on_each_member's_sign": {"agree": 3, "disagree": 0}, "on_each_pair's_order": {"agree": 3, "disagree": 0}, "mean_difference": -0.103, "mean_absolute_difference_as_percent_of_the_mean_size": 13.4, "mean_absolute_difference_in_changes_between_members_as_percent_of_their_mean_size": 3.9}}}, {"quantity": "Cl 2p3/2 binding energy from the clean face's vacuum level, in eV", "methods_and_checks": ["Plane-wave PAW DFT in VASP 6.6.1, as the difference of total energies with and without a core hole, corrected on a surface for the hole's periodic images. Each functional takes the same structure, which r²SCAN+rVV10 in our DFT code relaxed, mostly from a learned potential's proposal. Each element's binding energies are tied to one measured line, so the functionals' agreement on their size shows little, and it's their changes between members that test them. The runs have a frozen core, and on our test molecules r²SCAN's 2p shifts of Al, Si, P and S were on average 6 to 7% larger than all-electron PySCF's, by up to 0.6 eV, and some metals' were off by as large a share or more. A small shift whose initial- and final-state parts nearly cancel can be off by a larger one. A member with unlike atoms of an element gives the sort that its note names. Unless the quantity names an element, that atom can be of another element from one member to the next, as the one that binds comes first. Outside metals each face has its own zero, its vacuum level, so a change of binding energy between faces includes that of their potentials, and spectra wouldn't show it as it stands. Members can differ in their site and coverage, and their own records have the known errors."], "members": [{"member": "bare wurtzite ZnO(10-10)", "note": "2p3/2 of Cl, bonded to 2 Zn of the surface; its sort is unchecked against measurements", "r²SCAN": 203.73, "HSE06": 203.7, "PBEsol": 203.76}, {"member": "fluorinated wurtzite ZnO(10-10), with 11.9 F per nm²", "note": "2p3/2 of Cl, bonded to 2 Zn of the surface; its sort is unchecked against measurements", "r²SCAN": 205.15, "HSE06": 205.22, "PBEsol": 205.1}, {"member": "hydroxylated wurtzite ZnO(10-10), with 3.0 terminal OH, 3.0 bridging OH and 3.0 H₂O per nm²", "note": "2p3/2 of Cl, bonded to Zn of the surface; its sort is unchecked against measurements", "r²SCAN": 203.41, "HSE06": 203.45, "PBEsol": 203.38}], "agreement": {"margin": 0.1, "all methods": {"on_each_member's_sign": {"agree": 3, "disagree": 0}, "on_each_pair's_order": {"agree": 3, "disagree": 0}}, "HSE06 against r²SCAN": {"on_each_member's_sign": {"agree": 3, "disagree": 0}, "on_each_pair's_order": {"agree": 3, "disagree": 0}, "mean_difference": 0.0267, "mean_absolute_difference_as_percent_of_the_mean_size": 0.0, "mean_absolute_difference_in_changes_between_members_as_percent_of_their_mean_size": 5.7}, "PBEsol against r²SCAN": {"on_each_member's_sign": {"agree": 3, "disagree": 0}, "on_each_pair's_order": {"agree": 3, "disagree": 0}, "mean_difference": -0.0167, "mean_absolute_difference_as_percent_of_the_mean_size": 0.0, "mean_absolute_difference_in_changes_between_members_as_percent_of_their_mean_size": 4.6}}}, {"quantity": "shift from free SiMe3Cl's Cl bonded to Si, in eV", "methods_and_checks": ["Plane-wave PAW DFT in VASP 6.6.1, as the difference of total energies with and without a core hole, corrected on a surface for the hole's periodic images. Each functional takes the same structure, which r²SCAN+rVV10 in our DFT code relaxed, mostly from a learned potential's proposal. Each element's binding energies are tied to one measured line, so the functionals' agreement on their size shows little, and it's their changes between members that test them. The runs have a frozen core, and on our test molecules r²SCAN's 2p shifts of Al, Si, P and S were on average 6 to 7% larger than all-electron PySCF's, by up to 0.6 eV, and some metals' were off by as large a share or more. A small shift whose initial- and final-state parts nearly cancel can be off by a larger one. A member with unlike atoms of an element gives the sort that its note names. Unless the quantity names an element, that atom can be of another element from one member to the next, as the one that binds comes first. Outside metals each face has its own zero, its vacuum level, so a change of binding energy between faces includes that of their potentials, and spectra wouldn't show it as it stands. Members can differ in their site and coverage, and their own records have the known errors."], "members": [{"member": "bare wurtzite ZnO(10-10)", "note": "2p3/2 of Cl, bonded to 2 Zn of the surface; counted from free SiMe3Cl's Cl bonded to Si; its sort is unchecked against measurements", "r²SCAN": -1.6, "HSE06": -1.6, "PBEsol": -1.56}, {"member": "fluorinated wurtzite ZnO(10-10), with 11.9 F per nm²", "note": "2p3/2 of Cl, bonded to 2 Zn of the surface; counted from free SiMe3Cl's Cl bonded to Si; its sort is unchecked against measurements", "r²SCAN": -0.17, "HSE06": -0.08, "PBEsol": -0.22}, {"member": "hydroxylated wurtzite ZnO(10-10), with 3.0 terminal OH, 3.0 bridging OH and 3.0 H₂O per nm²", "note": "2p3/2 of Cl, bonded to Zn of the surface; counted from free SiMe3Cl's Cl bonded to Si; its sort is unchecked against measurements", "r²SCAN": -1.91, "HSE06": -1.85, "PBEsol": -1.94}], "agreement": {"margin": 0.1, "all methods": {"on_each_member's_sign": {"agree": 2, "disagree": 0, "too_close_to_tell": 1}, "on_each_pair's_order": {"agree": 3, "disagree": 0}}, "HSE06 against r²SCAN": {"on_each_member's_sign": {"agree": 2, "disagree": 0, "too_close_to_tell": 1}, "on_each_pair's_order": {"agree": 3, "disagree": 0}, "mean_difference": 0.05, "mean_absolute_difference_as_percent_of_the_mean_size": 4.1, "mean_absolute_difference_in_changes_between_members_as_percent_of_their_mean_size": 5.2}, "PBEsol against r²SCAN": {"on_each_member's_sign": {"agree": 3, "disagree": 0}, "on_each_pair's_order": {"agree": 3, "disagree": 0}, "mean_difference": -0.0133, "mean_absolute_difference_as_percent_of_the_mean_size": 3.3, "mean_absolute_difference_in_changes_between_members_as_percent_of_their_mean_size": 5.2}}}, {"quantity": "C 1s binding energy from the clean face's vacuum level, in eV", "methods_and_checks": ["Plane-wave PAW DFT in VASP 6.6.1, as the difference of total energies with and without a core hole, corrected on a surface for the hole's periodic images. Each functional takes the same structure, which r²SCAN+rVV10 in our DFT code relaxed, mostly from a learned potential's proposal. Each element's binding energies are tied to one measured line, so the functionals' agreement on their size shows little, and it's their changes between members that test them. The runs have a frozen core, and on our test molecules r²SCAN's 2p shifts of Al, Si, P and S were on average 6 to 7% larger than all-electron PySCF's, by up to 0.6 eV, and some metals' were off by as large a share or more. A small shift whose initial- and final-state parts nearly cancel can be off by a larger one. A member with unlike atoms of an element gives the sort that its note names. Unless the quantity names an element, that atom can be of another element from one member to the next, as the one that binds comes first. Outside metals each face has its own zero, its vacuum level, so a change of binding energy between faces includes that of their potentials, and spectra wouldn't show it as it stands. Members can differ in their site and coverage, and their own records have the known errors."], "members": [{"member": "bare wurtzite ZnO(10-10)", "note": "1s of C in C3H9Si, bonded to 3 H and Si; the mean of 2 at 289.12 and 1 at 289.41 in r²SCAN; its sort is unchecked against measurements", "r²SCAN": 289.22, "HSE06": 289.28, "PBEsol": 289.18}, {"member": "fluorinated wurtzite ZnO(10-10), with 11.9 F per nm²", "note": "1s of C in C3H9Si, bonded to 3 H and Si; its sort is unchecked against measurements", "r²SCAN": 289.98, "HSE06": 290.08, "PBEsol": 289.93}, {"member": "hydroxylated wurtzite ZnO(10-10), with 3.0 terminal OH, 3.0 bridging OH and 3.0 H₂O per nm²", "note": "1s of C in C3H9Si, bonded to 3 H and Si; its sort is unchecked against measurements", "r²SCAN": 288.86, "HSE06": 288.96, "PBEsol": 288.82}], "agreement": {"margin": 0.1, "all methods": {"on_each_member's_sign": {"agree": 3, "disagree": 0}, "on_each_pair's_order": {"agree": 3, "disagree": 0}}, "HSE06 against r²SCAN": {"on_each_member's_sign": {"agree": 3, "disagree": 0}, "on_each_pair's_order": {"agree": 3, "disagree": 0}, "mean_difference": 0.0867, "mean_absolute_difference_as_percent_of_the_mean_size": 0.0, "mean_absolute_difference_in_changes_between_members_as_percent_of_their_mean_size": 3.6}, "PBEsol against r²SCAN": {"on_each_member's_sign": {"agree": 3, "disagree": 0}, "on_each_pair's_order": {"agree": 3, "disagree": 0}, "mean_difference": -0.0433, "mean_absolute_difference_as_percent_of_the_mean_size": 0.0, "mean_absolute_difference_in_changes_between_members_as_percent_of_their_mean_size": 0.9}}}, {"quantity": "shift from free SiMe3Cl's C bonded to 3 H and Si, in eV", "methods_and_checks": ["Plane-wave PAW DFT in VASP 6.6.1, as the difference of total energies with and without a core hole, corrected on a surface for the hole's periodic images. Each functional takes the same structure, which r²SCAN+rVV10 in our DFT code relaxed, mostly from a learned potential's proposal. Each element's binding energies are tied to one measured line, so the functionals' agreement on their size shows little, and it's their changes between members that test them. The runs have a frozen core, and on our test molecules r²SCAN's 2p shifts of Al, Si, P and S were on average 6 to 7% larger than all-electron PySCF's, by up to 0.6 eV, and some metals' were off by as large a share or more. A small shift whose initial- and final-state parts nearly cancel can be off by a larger one. A member with unlike atoms of an element gives the sort that its note names. Unless the quantity names an element, that atom can be of another element from one member to the next, as the one that binds comes first. Outside metals each face has its own zero, its vacuum level, so a change of binding energy between faces includes that of their potentials, and spectra wouldn't show it as it stands. Members can differ in their site and coverage, and their own records have the known errors."], "members": [{"member": "bare wurtzite ZnO(10-10)", "note": "1s of C in C3H9Si, bonded to 3 H and Si; the mean of 2 at -1.02 and 1 at -0.74 in r²SCAN; counted from free SiMe3Cl's C bonded to 3 H and Si; its sort is unchecked against measurements", "r²SCAN": -0.93, "HSE06": -0.89, "PBEsol": -1.01}, {"member": "fluorinated wurtzite ZnO(10-10), with 11.9 F per nm²", "note": "1s of C in C3H9Si, bonded to 3 H and Si; counted from free SiMe3Cl's C bonded to 3 H and Si; its sort is unchecked against measurements", "r²SCAN": -0.17, "HSE06": -0.08, "PBEsol": -0.27}, {"member": "hydroxylated wurtzite ZnO(10-10), with 3.0 terminal OH, 3.0 bridging OH and 3.0 H₂O per nm²", "note": "1s of C in C3H9Si, bonded to 3 H and Si; counted from free SiMe3Cl's C bonded to 3 H and Si; its sort is unchecked against measurements", "r²SCAN": -1.28, "HSE06": -1.21, "PBEsol": -1.38}], "agreement": {"margin": 0.1, "all methods": {"on_each_member's_sign": {"agree": 2, "disagree": 0, "too_close_to_tell": 1}, "on_each_pair's_order": {"agree": 3, "disagree": 0}}, "HSE06 against r²SCAN": {"on_each_member's_sign": {"agree": 2, "disagree": 0, "too_close_to_tell": 1}, "on_each_pair's_order": {"agree": 3, "disagree": 0}, "mean_difference": 0.0667, "mean_absolute_difference_as_percent_of_the_mean_size": 8.4, "mean_absolute_difference_in_changes_between_members_as_percent_of_their_mean_size": 4.5}, "PBEsol against r²SCAN": {"on_each_member's_sign": {"agree": 3, "disagree": 0}, "on_each_pair's_order": {"agree": 3, "disagree": 0}, "mean_difference": -0.0933, "mean_absolute_difference_as_percent_of_the_mean_size": 11.8, "mean_absolute_difference_in_changes_between_members_as_percent_of_their_mean_size": 1.8}}}, {"quantity": "shift from the substrate's own line, of a surface atom that the species has changed, in eV", "methods_and_checks": ["Plane-wave PAW DFT in VASP 6.6.1, as the difference of total energies with and without a core hole, corrected on a surface for the hole's periodic images. Each functional takes the same structure, which r²SCAN+rVV10 in our DFT code relaxed, mostly from a learned potential's proposal. Each element's binding energies are tied to one measured line, so the functionals' agreement on their size shows little, and it's their changes between members that test them. The runs have a frozen core, and on our test molecules r²SCAN's 2p shifts of Al, Si, P and S were on average 6 to 7% larger than all-electron PySCF's, by up to 0.6 eV, and some metals' were off by as large a share or more. A small shift whose initial- and final-state parts nearly cancel can be off by a larger one. A member with unlike atoms of an element gives the sort that its note names. Unless the quantity names an element, that atom can be of another element from one member to the next, as the one that binds comes first. Outside metals each face has its own zero, its vacuum level, so a change of binding energy between faces includes that of their potentials, and spectra wouldn't show it as it stands. Members can differ in their site and coverage, and their own records have the known errors."], "members": [{"member": "bare wurtzite ZnO(10-10)", "note": "2p3/2 of surface Zn bonded to 3 O, and to Cl of the species; the mean of 1 at 0.30 and 1 at 1.03 in r²SCAN; its sort is unchecked against measurements", "r²SCAN": 0.67, "HSE06": 0.68, "PBEsol": 0.62}, {"member": "fluorinated wurtzite ZnO(10-10), with 11.9 F per nm²", "note": "2p3/2 of surface Zn bonded to 2 O and F, and to Cl of the species; its sort is unchecked against measurements", "r²SCAN": 0.26, "HSE06": 0.24, "PBEsol": 0.26}, {"member": "hydroxylated wurtzite ZnO(10-10), with 3.0 terminal OH, 3.0 bridging OH and 3.0 H₂O per nm²", "note": "2p3/2 of surface Zn bonded to 3 O, and to Cl of the species; its sort is unchecked against measurements", "r²SCAN": 0.6, "HSE06": 0.6, "PBEsol": 0.58}], "agreement": {"margin": 0.1, "all methods": {"on_each_member's_sign": {"agree": 3, "disagree": 0}, "on_each_pair's_order": {"agree": 2, "disagree": 0, "too_close_to_tell": 1}}, "HSE06 against r²SCAN": {"on_each_member's_sign": {"agree": 3, "disagree": 0}, "on_each_pair's_order": {"agree": 2, "disagree": 0, "too_close_to_tell": 1}, "mean_difference": -0.00333, "mean_absolute_difference_as_percent_of_the_mean_size": 2.0, "mean_absolute_difference_in_changes_between_members_as_percent_of_their_mean_size": 7.3}, "PBEsol against r²SCAN": {"on_each_member's_sign": {"agree": 3, "disagree": 0}, "on_each_pair's_order": {"agree": 2, "disagree": 0, "too_close_to_tell": 1}, "mean_difference": -0.0233, "mean_absolute_difference_as_percent_of_the_mean_size": 4.6, "mean_absolute_difference_in_changes_between_members_as_percent_of_their_mean_size": 12.2}}}]}